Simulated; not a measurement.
{"formula": "Nd4Sb3", "space_group": "I-43d", "property": "Raman spectrum", "method": {"name": "harmonic modes at Γ, from force constants by displacements in r²SCAN+rVV10", "program": "Our DFT code, with our own scripts for the modes and their symmetries", "known_error": "In our tests on 8 metals, half of 23 measured Raman lines were met within 2.1%, but three were 13 to 15% off."}, "notes": ["Only a few kinds of bond are examined in naming a mode's motion, so it may also stretch others.", "The lines' areas aren't calculated.", "The k-points can move a metal's low modes far: in our tests a denser mesh raised one by half in one metal, and made a large imaginary one real in another.", "Our tests of these vibrations against measurement had no crystal with a partly filled 4f shell in the core.", "The values leave out spin–orbit coupling.", "The remaining notes are on the crystal's structure and ground state.", "Nd is calculated as trivalent, with its 4f electrons held in the core, so their moment and levels are left out. Its PAW file is pslibrary's, regenerated with an added f projector that was set by agreement with VASP.", "The ground state's values with spin–orbit coupling are our DFT code's without it, plus the changes that VASP finds in r²SCAN, since our DFT code can't add it with our PAW files that hold 4f electrons in the core."], "caution": "Some of these results are doubtful; see the notes after them.", "structure": {"cell": {"a": 9.46}, "sites": [["Nd", "16c", 0.0704, 0.0704, 0.0704], ["Sb", "12a", 0.375, 0, 0.25]], "relaxed_in": "r²SCAN+rVV10", "starting_structure": "a measured one from the Crystallography Open Database"}, "values": {"lines_allowed_by_symmetry": 9, "strongest_line_cm-1": null, "strongest_line_percent_of_area": null, "strongest_line_efficiency_1e-9_per_cm_per_sr": null, "total_efficiency_1e-9_per_cm_per_sr": null, "lines": [{"frequency_cm-1": 63, "symmetry": "T2", "kinetic_energy_and_motion": "Nd 80%, Sb 20%"}, {"frequency_cm-1": 79, "symmetry": "E", "kinetic_energy_and_motion": "Sb 80%, Nd 20%"}, {"frequency_cm-1": 98, "symmetry": "T2", "kinetic_energy_and_motion": "Sb 71%, Nd 29%; stretches Nd–Sb"}, {"frequency_cm-1": 99, "symmetry": "A1", "kinetic_energy_and_motion": "Nd 100%"}, {"frequency_cm-1": 103, "symmetry": "T2", "kinetic_energy_and_motion": "Nd 70%, Sb 30%"}, {"frequency_cm-1": 105, "symmetry": "E", "kinetic_energy_and_motion": "Nd 89%"}, {"frequency_cm-1": 117, "symmetry": "E", "kinetic_energy_and_motion": "Nd 91%"}, {"frequency_cm-1": 144, "symmetry": "T2", "kinetic_energy_and_motion": "Sb 73%, Nd 27%; stretches Nd–Sb"}, {"frequency_cm-1": 150, "symmetry": "T2", "kinetic_energy_and_motion": "Sb 68%, Nd 32%; stretches Nd–Sb"}], "optical_modes_by_where_symmetry_allows_them": {"Raman": "A1 + 3E", "Raman and infrared": "5T2", "neither Raman nor infrared": "2A2 + 5T1"}}, "ground_state": {"method": "r²SCAN+rVV10", "program": "our DFT code", "energy_above_hull_meV_per_atom": 9, "magnetic_order_without_4f_moments": "none"}, "notes_on_the_results": {"notes": ["In r²SCAN+rVV10 the crystal has no gap, so any laser would be in resonance.", "A separate calculation of its harmonic spectrum, by frozen waves, found no imaginary mode at its own wavevectors."]}, "run_times": {"this_property": ["Our DFT code, r²SCAN+rVV10 finite-difference Γ-point phonons with their ground state (14 atoms, 6×6×6 k-mesh): 5.8 min on 16 vCPUs (Intel Xeon)."]}}